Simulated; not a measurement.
{"formula": "Sc2WRu5B2", "space_group": "P4/mbm", "property": "orbital make-up of the electronic states", "method": {"name": "r²SCAN, with Löwdin's projections of the states", "program": "our DFT code", "known_error": "In our tests on 61 crystals, our DFT code and VASP agreed within 0.05 eV on a centre and 1 point on a share nine times in ten, but another choice of orbitals often changes a share by 10 to 60% of itself, and typically moves a centre by 0.1 eV, or by 0.3 for an early metal's d and 0.7 for a metal's p."}, "notes": ["Our DFT code projects the states on free atoms' orbitals, made orthogonal by Löwdin's method, and our own script averages over energy, so counts and shares are approximate.", "A shell's centre is the mean energy of the middle 80% of its filled states, over all its element's atoms, and its marks are the means around their 10% and 90% points. Its count includes its share of the bonds, so a formally empty shell has one too.", "Energies are from the Fermi level, and states are counted down to −12 eV, or −17 for Sc 3d, W 5d and B 2p. A shell may have gaps between its marks, so its centre is a mean and needn't be a level. Weight in a distant band can pull a mark far out, and the centre too.", "Densities of states are of both spins, and are converged to about 5%, except beside narrow peaks and in dips. Those at the Fermi level are averaged over about 0.1 eV, so beside a steep edge they take in its tail.", "The rest of the states lies in shells that aren't named, such as most elements' outer s, or in no orbital, as between the atoms. Most metals' empty p shells aren't projected on, so their neighbours' counts and shares take in part of that weight.", "The d shell of Sc is wide enough to take in part of the neighbours' states, so its weight in the filled states and at the Fermi level can be too high.", "These states are calculated without spin–orbit coupling, which would split W 5d."], "structure": {"cell": {"a": 9.394, "c": 3.03}, "sites": [["Sc", "4g", 0.1744, 0.6744, 0], ["W", "2a", 0, 0, 0], ["Ru", "2c", 0, 0.5, 0.5], ["Ru", "8j", 0.0712, 0.2151, 0.5], ["B", "4g", 0.3794, 0.8794, 0]], "relaxed_in": "r²SCAN", "starting_structure": "a calculated one from the Alexandria database"}, "values": {"filled_shells": {"Sc 3d": {"electrons_per_atom": 1.8, "centre_eV": -2.16, "lower_mark_eV": -5.0, "upper_mark_eV": -0.5}, "W 5d": {"electrons_per_atom": 4.7, "centre_eV": -3.31, "lower_mark_eV": -5.1, "upper_mark_eV": -1.1}, "Ru 4d": {"electrons_per_atom": 7.3, "centre_eV": -2.61, "lower_mark_eV": -5.1, "upper_mark_eV": -0.7}, "B 2p": {"electrons_per_atom": 2.4, "centre_eV": -3.91, "lower_mark_eV": -5.8, "upper_mark_eV": -1.1}}, "states_at_the_fermi_level_per_eV_per_atom": 0.6, "mean_states_per_eV_per_atom_in_ranges_from_the_fermi_level": {"−1.5 to 0 eV": 1.0, "−0.3 to 0 eV": 0.66, "0 to 0.3 eV": 0.42, "0 to 1.5 eV": 0.3}, "shares_at_the_fermi_level_percent": {"Ru 4d": 60, "Sc 3d": 13, "B 2p": 8, "W 5d": 6, "the rest": 13}, "states_at_the_fermi_level_per_eV_per_atom_of_its_element": {"Sc 3d": 0.38, "W 5d": 0.37, "Ru 4d": 0.71, "B 2p": 0.24}}, "ground_state": {"method": "r²SCAN", "program": "our DFT code", "energy_above_hull_meV_per_atom": 0, "magnetic_order": "none"}, "notes_on_the_results": {"notes": ["Within 1.5 eV of the Fermi level the density of states, per eV and atom and averaged over about 0.1 eV, is highest (1.34) at −1.30 eV. It stays above half of that from −2.12 to −0.23 eV, which reaches beyond those 1.5 eV. Within 1.5 eV of the Fermi level it is lowest (0.14) at +0.50 eV."]}, "run_times": {"this_property": ["Our DFT code, r²SCAN single point with density of states (20 atoms, 192 k-points, 1,078-point k-mesh for the density of states): 41 s on 16 vCPUs (AMD EPYC)."]}}